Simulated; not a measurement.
{"formula": "Ba2RhAu3In4", "space_group": "P-4m2", "property": "orbital make-up of the electronic states", "method": {"name": "r²SCAN, with Löwdin's projections of the states", "program": "our DFT code", "known_error": "In our tests on 61 crystals, our DFT code and VASP agreed within 0.05 eV on a centre and 1 point on a share nine times in ten, but another choice of orbitals often changes a share by 10 to 60% of itself, and typically moves a centre by 0.1 eV, or by 0.3 for an early metal's d and 0.7 for a metal's p."}, "notes": ["Our DFT code projects the states on free atoms' orbitals, made orthogonal by Löwdin's method, and our own script averages over energy, so counts and shares are approximate.", "A shell's centre is the mean energy of the middle 80% of its filled states, over all its element's atoms, and its marks are the means around their 10% and 90% points. Its count includes its share of the bonds, so a formally empty shell has one too.", "Energies are from the Fermi level, and states are counted down to −12 eV, or −17 for Ba 5p, In 5s and In 5p. A shell may have gaps between its marks, so its centre is a mean and needn't be a level. Weight in a distant band can pull a mark far out, and the centre too.", "Densities of states are of both spins, and are converged to about 5%, except beside narrow peaks and in dips. Those at the Fermi level are averaged over about 0.1 eV, so beside a steep edge they take in its tail.", "The rest of the states lies in shells that aren't named, such as most elements' outer s, or in no orbital, as between the atoms. Most metals' empty p shells aren't projected on, so their neighbours' counts and shares take in part of that weight.", "The empty d shell of Ba is projected on for the shares, and not for the counts.", "The d shell of Ba is wide enough to take in part of the neighbours' states, so its weight at the Fermi level can be too high.", "These states are calculated without spin–orbit coupling, which would split Au 5d, Ba 5p and In 5p."], "values": {"filled_shells": {"Ba 5p": {"electrons_per_atom": 6.0, "centre_eV": -13.69, "lower_mark_eV": -13.8, "upper_mark_eV": -13.3}, "Rh 4d": {"electrons_per_atom": 8.6, "centre_eV": -1.68, "lower_mark_eV": -2.8, "upper_mark_eV": -0.7}, "Au 5d": {"electrons_per_atom": 9.6, "centre_eV": -4.77, "lower_mark_eV": -5.5, "upper_mark_eV": -3.9}, "In 5s": {"electrons_per_atom": 1.4, "centre_eV": -5.48, "lower_mark_eV": -7.8, "upper_mark_eV": -1.5}, "In 5p": {"electrons_per_atom": 2.3, "centre_eV": -2.66, "lower_mark_eV": -6.7, "upper_mark_eV": -0.3}}, "states_at_the_fermi_level_per_eV_per_atom": 0.54, "mean_states_per_eV_per_atom_in_ranges_from_the_fermi_level": {"−1.5 to 0 eV": 0.58, "−0.3 to 0 eV": 0.6, "0 to 0.3 eV": 0.5, "0 to 1.5 eV": 0.47}, "shares_at_the_fermi_level_percent": {"In 5p": 46, "Ba 5d": 20, "Rh 4d": 14, "Au 5d": 5, "In 5s": 5, "the rest": 10}, "states_at_the_fermi_level_per_eV_per_atom_of_its_element": {"Ba 5d": 0.53, "Rh 4d": 0.74, "Au 5d": 0.09, "In 5s": 0.062, "In 5p": 0.62}}, "structure": {"cell": {"a": 4.77, "c": 11.274}, "sites": [["Ba", "2g", 0, 0.5, 0.2389], ["Rh", "1a", 0, 0, 0], ["Au", "1b", 0.5, 0.5, 0], ["Au", "2g", 0, 0.5, 0.6363], ["In", "1c", 0.5, 0.5, 0.5], ["In", "1d", 0, 0, 0.5], ["In", "2g", 0, 0.5, 0.8847]], "relaxed_in": "r²SCAN", "starting_structure": "a calculated one from the Alexandria database"}, "ground_state": {"method": "r²SCAN", "program": "our DFT code", "energy_above_hull_meV_per_atom": 62, "magnetic_order": "none"}, "notes_on_the_results": {"notes": ["Within 1.5 eV of the Fermi level the density of states, per eV and atom and averaged over about 0.1 eV, is highest (0.82) at −1.40 eV. It stays above half of that from −2.23 to −1.23 eV, which reaches beyond those 1.5 eV. Within 1.5 eV of the Fermi level it is lowest (0.37) at the upper end of that range."]}, "run_times": {"this_property": ["Our DFT code, r²SCAN single point with density of states, 2 runs (10 atoms, 256 k-points, 1,176-point k-mesh for the density of states): 32 to 48 s each on 16 vCPUs (AMD EPYC).", "Of these, the runs added for the analysis of the shells (methods run: r²SCAN) used 13 vCPU-minutes.", "Of these, the runs added for the analysis of the Fermi level (methods run: r²SCAN) used 8.5 vCPU-minutes.", "A calculation may also rest on runs that weren't added for it."]}}